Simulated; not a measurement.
{"formula": "MgRuCuGa", "space_group": "F-43m", "property": "relaxed structure and formation energy", "method": {"name": "r²SCAN", "program": "dft", "known_error": "On alloys and other crystals with few anions or none in our tests, it missed measured formation enthalpies by 0.05 eV per atom and volumes by 1.5% on average. Its competing phases and elements may have used any of our builds. Put on one zero, their energies agreed within 0.13 meV per atom in nine of ten, but about one magnetic run in fifty ended in another state."}, "notes": ["A learned potential took the relaxation's first steps, and DFT finished it. No distortion of lower symmetry was looked for, except any that an order of spins or orbitals brings, so the crystal may be unstable against one.", "The hull is built from a list of measured and predicted phases of these elements, in the same method. Most of those were relaxed by a learned potential and then loosely by DFT, which in a few left the potential's cell as it was.", "In our tests the cohesive energies of 22 transition metals missed by 0.4 eV per atom on average, and a compound carries its elements' errors in proportion.", "The states at the Fermi level are averaged over about 0.1 eV.", "Our list of phases has no other structure of this formula, so none was compared."], "values": {"formation_energy_eV_per_atom": -0.152, "energy_above_hull_meV_per_atom": 102, "cohesive_energy_eV_per_atom": 3.84, "band_gap_eV": 0.0, "states_at_fermi_level_per_eV_per_atom": 0.41, "unenhanced_sommerfeld_coefficient_mJ_per_K2_per_mol_of_atoms": 0.96, "density_g_per_cm3": 7.8, "volume_Å3_per_atom": 13.76, "magnetic_order": "none", "dimensions_of_bonding": 3, "is_polar": false, "nearest_neighbours_Å": {"Mg–Cu": 2.61, "Mg–Ru": 2.61, "Ru–Ga": 2.61}, "neighbours": {"Mg": "4 Ru at 2.61 Å, 4 Cu at 2.61 Å and 6 Ga at 3.02 Å", "Ru": "4 Ga at 2.61 Å, 4 Mg at 2.61 Å and 6 Cu at 3.02 Å", "Cu": "4 Mg at 2.61 Å, 4 Ga at 2.61 Å and 6 Ru at 3.02 Å", "Ga": "4 Ru at 2.61 Å, 4 Cu at 2.61 Å and 6 Mg at 3.02 Å"}, "lowest_mixture_of_other_formulas": [{"formula": "Mg2Cu3Ga", "space_group": "P6_3/mmc", "share_of_atoms": 0.5, "formation_energy_eV_per_atom": -0.238, "structure_is_from": "Alexandria"}, {"formula": "MgRu2Ga2", "space_group": "P4/mbm", "share_of_atoms": 0.417, "formation_energy_eV_per_atom": -0.324, "structure_is_from": "OQMD"}, {"formula": "Ru", "share_of_atoms": 0.083}], "energy_above_that_mixture_meV_per_atom": 102}, "structure": {"cell": {"a": 6.039}, "sites": [["Mg", "4a", 0, 0, 0], ["Ru", "4c", 0.25, 0.25, 0.25], ["Cu", "4d", 0.75, 0.75, 0.75], ["Ga", "4b", 0.5, 0.5, 0.5]], "relaxed_in": "r²SCAN", "before_relaxation": {"source": "a calculated one from the Open Quantum Materials Database", "space_group": "F-43m", "cell": {"a": 6.097}, "sites": [["Mg", "4a", 0, 0, 0], ["Ru", "4c", 0.25, 0.25, 0.25], ["Cu", "4d", 0.75, 0.75, 0.75], ["Ga", "4b", 0.5, 0.5, 0.5]]}}, "notes_on_the_results": {"notes": ["The formation energy is relative to hcp Mg, hcp Ru, fcc Cu and α-Ga.", "No lower state came from starting with parallel or opposed spins."]}, "run_times": {"relaxation_and_ground_state": ["The learned potential PET-MAD, first guess at the structure, which DFT may not use (4 atoms): 8 s on 4 vCPUs (AMD EPYC).", "r²SCAN single point, 7 runs: from 7 s (4 atoms, 8×8×8 k-mesh, light settings) to 26 s (8 atoms, 256 k-points, spin-polarised, light settings) on 4 vCPUs (Intel Xeon), summing to 91 s.", "r²SCAN relaxation, 2 runs (4 atoms): 11 s (9×9×9 k-mesh, 5 steps) and 30 s (16×16×16 k-mesh, 4 steps) on 4 vCPUs (Intel Xeon).", "r²SCAN single point with band energies (4 atoms, 9×9×9 k-mesh, bands at 132 k-points): 16 s on 4 vCPUs (Intel Xeon).", "Together these used 10 vCPU-minutes."]}}